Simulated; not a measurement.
{"series": "Wet etching of Si(SiH₃)₃–Cl, with 2 further water molecules", "what_changes": "the etchant", "about": "These values are gathered from the members' own records, and the series may have further members that aren't given here. A pair of members is compared in the methods that have both. The methods disagree on it if two put it in opposite orders, each by more than any stated margin, and it's otherwise too close to tell if one is within that margin. Signs are counted likewise. A percentage is null where the mean size is within the margin. Agreement between methods doesn't show that they're right.", "quantities": [{"quantity": "the free-energy barrier at 25 °C, in kJ/mol, as the largest rise from the separate reactants, their complex or an intermediate", "methods_and_checks": ["Each cluster is a free molecule, whose name gives the bond that breaks after a dash, or as atoms 1 and 2 of its SMILES, and one step's rate isn't a film's etch rate. The functionals' values are def2-TZVPD single points by PySCF 2.15.1, in SMD water unless another continuum is named, on B3LYP-D4's structures, which a learned potential proposed, and with B3LYP-D4's vibrations. Any CCSD(T) is Psi4 1.11's DLPNO, with MP2's correction to the basis limit and ωB97M-V's solvation. The separate reactants are the cluster alone, and the etchant with its waters, each at 1 mol/L but for water, which is pure. Every method's barrier is along the path whose top is the lowest found by ωB97M-V, though it may start from a minimum beside that path, and every method's highest free energy is on that same path, which needn't be the lowest by the other methods. These calculations missed their check against measurements. ωB97M-V's barriers are 13 kJ/mol (17%) off on average for molecules in water, and order 49 of 53 clearly different pairs rightly, but its differences are about as far off as the measured ones are large. Against films' etch rates it's 27 kJ/mol (30%) off for Si, Ge and their compounds, and 44 (54%) too low for metals' oxides. It orders only 24 of 35 clear pairs of films rightly, and wrongly makes nitride faster than silica in dilute HF, and Ge slower than Si in H₂O₂.", {"for": ["OH⁻", "H₃O⁺ (hydrolysis)"], "about": "Water's own path also runs in such a bath, so a barrier above water's doesn't mean that this etchant slows the step."}, {"for": ["H₃O⁺ (hydrolysis)"], "about": "H₃O⁺ has to stay beside the bond, and one of its own few waters attacks, so its barrier is probably higher than in a bath. "}], "members": [{"member": "water", "note": "Associative.", "ωB97M-V": 30.8, "PBE0-D3(BJ)": 31.5, "r²SCAN-D4": 27.2, "LC-ωPBE-D3(BJ)": 33.1, "CCSD(T)": 48.1, "ωB97M-V in C-PCM": 32.8}, {"member": "OH⁻", "note": "Direct. Its record lists a doubt.", "ωB97M-V": 32.7, "PBE0-D3(BJ)": 38.0, "r²SCAN-D4": 33.7, "LC-ωPBE-D3(BJ)": 36.9, "CCSD(T)": 37.3, "ωB97M-V in C-PCM": 33.9}, {"member": "H₃O⁺ (hydrolysis)", "note": "Associative. Its record lists a doubt.", "PBE0-D3(BJ)": 84.2, "r²SCAN-D4": 82.4, "LC-ωPBE-D3(BJ)": 83.7, "CCSD(T)": 92.0, "ωB97M-V in C-PCM": 95.2}, {"member": "HF", "note": "Associative.", "ωB97M-V": 58.2, "PBE0-D3(BJ)": 68.7, "r²SCAN-D4": 59.4, "LC-ωPBE-D3(BJ)": 69.6, "CCSD(T)": 76.0, "ωB97M-V in C-PCM": 75.8}, {"member": "F⁻", "note": "Associative. Its record lists a doubt.", "ωB97M-V": 25.1, "PBE0-D3(BJ)": 31.2, "r²SCAN-D4": 27.7, "LC-ωPBE-D3(BJ)": 30.4, "CCSD(T)": 33.2, "ωB97M-V in C-PCM": 28.5}, {"member": "HF₂⁻", "note": "Associative. Its record lists a doubt.", "ωB97M-V": 24.9, "PBE0-D3(BJ)": 34.9, "r²SCAN-D4": 27.4, "LC-ωPBE-D3(BJ)": 35.0, "CCSD(T)": 33.8, "ωB97M-V in C-PCM": 26.8}]}, {"quantity": "the path's highest free energy above the separate reactants at 25 °C, in kJ/mol", "methods_and_checks": ["Each cluster is a free molecule, whose name gives the bond that breaks after a dash, or as atoms 1 and 2 of its SMILES, and one step's rate isn't a film's etch rate. The functionals' values are def2-TZVPD single points by PySCF 2.15.1, in SMD water unless another continuum is named, on B3LYP-D4's structures, which a learned potential proposed, and with B3LYP-D4's vibrations. Any CCSD(T) is Psi4 1.11's DLPNO, with MP2's correction to the basis limit and ωB97M-V's solvation. The separate reactants are the cluster alone, and the etchant with its waters, each at 1 mol/L but for water, which is pure. Every method's barrier is along the path whose top is the lowest found by ωB97M-V, though it may start from a minimum beside that path, and every method's highest free energy is on that same path, which needn't be the lowest by the other methods. These calculations missed their check against measurements. ωB97M-V's barriers are 13 kJ/mol (17%) off on average for molecules in water, and order 49 of 53 clearly different pairs rightly, but its differences are about as far off as the measured ones are large. Against films' etch rates it's 27 kJ/mol (30%) off for Si, Ge and their compounds, and 44 (54%) too low for metals' oxides. It orders only 24 of 35 clear pairs of films rightly, and wrongly makes nitride faster than silica in dilute HF, and Ge slower than Si in H₂O₂.", {"for": ["OH⁻", "H₃O⁺ (hydrolysis)"], "about": "Water's own path also runs in such a bath, so a barrier above water's doesn't mean that this etchant slows the step."}, {"for": ["H₃O⁺ (hydrolysis)"], "about": "H₃O⁺ has to stay beside the bond, and one of its own few waters attacks, so its barrier is probably higher than in a bath. "}], "members": [{"member": "water", "ωB97M-V": 30.8, "PBE0-D3(BJ)": 31.5, "r²SCAN-D4": 27.2, "LC-ωPBE-D3(BJ)": 33.1, "CCSD(T)": 48.1, "ωB97M-V in C-PCM": 32.8}, {"member": "OH⁻", "ωB97M-V": 32.7, "PBE0-D3(BJ)": 38.0, "r²SCAN-D4": 33.7, "LC-ωPBE-D3(BJ)": 36.9, "CCSD(T)": 37.3, "ωB97M-V in C-PCM": 33.9}, {"member": "H₃O⁺ (hydrolysis)", "PBE0-D3(BJ)": 84.2, "r²SCAN-D4": 82.4, "LC-ωPBE-D3(BJ)": 83.7, "CCSD(T)": 92.0, "ωB97M-V in C-PCM": 95.2}, {"member": "HF", "ωB97M-V": 58.2, "PBE0-D3(BJ)": 68.7, "r²SCAN-D4": 59.4, "LC-ωPBE-D3(BJ)": 69.6, "CCSD(T)": 76.0, "ωB97M-V in C-PCM": 75.8}, {"member": "F⁻", "ωB97M-V": 25.1, "PBE0-D3(BJ)": 31.2, "r²SCAN-D4": 27.7, "LC-ωPBE-D3(BJ)": 30.4, "CCSD(T)": 33.2, "ωB97M-V in C-PCM": 28.5}, {"member": "HF₂⁻", "ωB97M-V": 24.9, "PBE0-D3(BJ)": 34.9, "r²SCAN-D4": 27.4, "LC-ωPBE-D3(BJ)": 35.0, "CCSD(T)": 33.8, "ωB97M-V in C-PCM": 26.8}]}, {"quantity": "the free energy of the whole reaction with the neutral reagent, between separate molecules with no explicit water at 25 °C, in kJ/mol", "methods_and_checks": ["Each cluster is a free molecule, whose name gives the bond that breaks after a dash, or as atoms 1 and 2 of its SMILES, and one step's rate isn't a film's etch rate. The functionals' values are def2-TZVPD single points by PySCF 2.15.1, in SMD water unless another continuum is named, on B3LYP-D4's structures, which a learned potential proposed, and with B3LYP-D4's vibrations. Any CCSD(T) is Psi4 1.11's DLPNO, with MP2's correction to the basis limit and ωB97M-V's solvation. The separate reactants are the cluster alone, and the etchant with its waters, each at 1 mol/L but for water, which is pure.", "Against eight measured equilibria, ωB97M-V's net reactions are 28 kJ/mol (109%) too favourable for the four in which HF replaces a borate's OH, and 6 (47%) off on average for the rest.", {"for": ["HF"], "about": "Against the NBS tables (Wagman et al., J. Phys. Chem. Ref. Data 11, Suppl. 2, 1982), ωB97M-V in SMD hydrates a lone HF 14 kJ/mol (43%) too weakly, and a water 4 kJ/mol (16%) too strongly, which by itself makes the side with HF too high."}], "members": [{"member": "water", "ωB97M-V": 22.1, "PBE0-D3(BJ)": 27.0, "r²SCAN-D4": 20.6, "LC-ωPBE-D3(BJ)": 23.1, "CCSD(T)": 24.1, "ωB97M-V in C-PCM": 15.8}, {"member": "HF", "ωB97M-V": -9.4, "PBE0-D3(BJ)": -1.6, "r²SCAN-D4": -11.5, "LC-ωPBE-D3(BJ)": -6.6, "CCSD(T)": -6.7, "ωB97M-V in C-PCM": -12.8}], "agreement": {"margin": 4.0, "all methods": {"on_each_member's_sign": {"agree": 1, "disagree": 0, "too_close_to_tell": 1}, "on_each_pair's_order": {"agree": 1, "disagree": 0}}, "PBE0-D3(BJ) against ωB97M-V": {"on_each_member's_sign": {"agree": 1, "disagree": 0, "too_close_to_tell": 1}, "on_each_pair's_order": {"agree": 1, "disagree": 0}, "mean_difference": 6.35, "mean_absolute_difference_as_percent_of_the_mean_size": 40.3, "mean_absolute_difference_in_changes_between_members_as_percent_of_their_mean_size": 9.2}, "r²SCAN-D4 against ωB97M-V": {"on_each_member's_sign": {"agree": 2, "disagree": 0}, "on_each_pair's_order": {"agree": 1, "disagree": 0}, "mean_difference": -1.8, "mean_absolute_difference_as_percent_of_the_mean_size": 11.4, "mean_absolute_difference_in_changes_between_members_as_percent_of_their_mean_size": 1.9}, "LC-ωPBE-D3(BJ) against ωB97M-V": {"on_each_member's_sign": {"agree": 2, "disagree": 0}, "on_each_pair's_order": {"agree": 1, "disagree": 0}, "mean_difference": 1.9, "mean_absolute_difference_as_percent_of_the_mean_size": 12.1, "mean_absolute_difference_in_changes_between_members_as_percent_of_their_mean_size": 5.7}, "CCSD(T) against ωB97M-V": {"on_each_member's_sign": {"agree": 2, "disagree": 0}, "on_each_pair's_order": {"agree": 1, "disagree": 0}, "mean_difference": 2.35, "mean_absolute_difference_as_percent_of_the_mean_size": 14.9, "mean_absolute_difference_in_changes_between_members_as_percent_of_their_mean_size": 2.2}, "ωB97M-V in C-PCM against ωB97M-V": {"on_each_member's_sign": {"agree": 2, "disagree": 0}, "on_each_pair's_order": {"agree": 1, "disagree": 0}, "mean_difference": -4.85, "mean_absolute_difference_as_percent_of_the_mean_size": 30.8, "mean_absolute_difference_in_changes_between_members_as_percent_of_their_mean_size": 9.2}}}]}